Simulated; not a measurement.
{"film": "amorphous In–Ga–Zn oxide (In:Ga:Zn = 3:1:2)", "defect": "two H in an oxygen vacancy", "method": "Plane-wave PAW DFT in VASP 6.6.1, with the potentials In_d, Ga_d_GW, Zn, O and H, at 450 eV, in a periodic amorphous cell of about 72 metal atoms, made self-consistent at the one k-point (¼, ¼, ¼). Each run begins with a rough one in PBEsol, which in a charged cell gives a BRMIX warning, as it starts from neutral atoms. Every run is a single point at a structure that r²SCAN relaxed in our DFT code, in a cell that a learned potential had quenched. A defect's structure is a minimum from a search about one site. It needn't be the lowest there, nor its charge the stable one. The cell has one defect for about 100 O, and a uniform background cancels any charge. Its O are matched to the perfect film's by the least movement, which also names any vacant site, and a distance from the defect is from the nearest of that site and its H. r²SCAN and LAK are meta-GGAs, and HSE06 is a screened hybrid. A shift is a core electron's binding energy, as XPS sees it, less its element's mean in the perfect cell. An initial-state shift has no hole, and is that of the depth of r²SCAN's 1s level, for the metals too. A shift with the hole comes from the cost in total energy of taking an electron from one atom's O 1s, In 3d, Ga 2p or Zn 2p shell and out of the cell, while the valence electrons relax, without spin, and the atoms and the other core electrons are held. That cost less the 1s level's depth is set against its mean over eight O, or two atoms of that metal, drawn at random from the perfect cell, and the difference is added to the initial-state shift. A defect's cell is aligned with the perfect one on the levels of the half of the atoms that lie furthest from the defect. The atoms described are any hydroxyl's O, the nearest metal to any H on metal and, where electrons are trapped, the nearby metal or pair of metals whose spheres gain most s electrons in r²SCAN. Beside an H, those must also match the metals that hold the electrons in our DFT code. If that leaves no O or no metal, the most changed one is added, which is that within 4 Å whose 1s level the defect moves most, up or down. In, Ga and Zn count as bonded to O within 2.65, 2.35 and 2.5 Å, and to H within 2.45, 2.2 and 2.25, and H to O within 1.3.", "film's_making": "The film is modelled by 7 cubic, periodic and stoichiometric cells of 168 atoms, with no surface and no hydrogen of their own. A learned potential cooled each from a melt, at 10 K/ps from 1,900 to 700 K, at no pressure. 1 more of this film's cells was dropped for beginning to crystallise. r²SCAN relaxed the cells to zero pressure, though a cube keeps a shear stress of about 1 GPa, and aged them: it put a vacancy (neutral, and +2) or a proton at each O, or a hydride beside each metal atom, relaxed, undid that and relaxed again, and kept any form that was over 0.04 eV lower with no O–O or metal–metal bond. A wider search can still find lower ones. A sputtered or ALD film isn't made so, and its structure may differ.", "known_errors": "An initial-state shift can have the wrong sign beside a defect: in our first 450 or so defects, r²SCAN's hole added 0.4 to 1.0 eV at a hydroxyl, and took 0.3 to 1.0 eV from a metal with trapped electrons, 0.2 ± 0.1 from a hydride's metal and 0.1 ± 0.2 from an O beside a vacancy. Beside a charged defect that was alone, with no free carriers, the shifts would be roughly 0.2 eV higher for each positive charge and lower for each negative one, which can be 100% of them, and that isn't added. The few drawn atoms leave the zero of the shifts with a hole unsure by about 0.04 eV, or 8% of a shift of 0.5 eV. In five defects' cells, a cutoff of 600 eV or four k-points moved r²SCAN's shifts by at most 0.01 eV, or 2% of their mean size. Between gases, such shifts were within about 5% of those of PySCF with all electrons, though each metal had only two or three gases. No larger cell was tried, and no second code has repeated a film.", "lab_check": "Against hydroxyls' measured O 1s shifts in eight crystalline hydroxides and oxyhydroxides, r²SCAN's were 14% (0.16 eV) off on average, mostly too small, which passes our bar of 25%. LAK's and HSE06's were 12% off. In amorphous InGaZnO₄, ZnGa₂O₄ and ZnAl₂O₄, seven separations of O 1s from a metal's line, less the same in that metal's own oxide, were 92% (0.23 eV) off in r²SCAN, which misses that bar, though the sources themselves scatter by 0.1 to 0.3 eV. The shifts of metal–metal bonds in GaSe and InSe had the right sign and were 33% too small, but are too few for a test. No shift at a vacancy or a hydride was checked.", "series": "XPS shifts: pairs of H in oxygen vacancies in amorphous In–Ga–Zn oxide (In:Ga:Zn = 3:1:2)", "cell": {"name": "cell 5, site 86", "atoms_with_no_defect": "In36 Ga12 Zn24 O96", "side_Å": 13.01, "film's_density_g/cm³": 6.19}, "charge": "0", "hydrogen_is": "two H on metals", "metals_about_the_vacant_site_in_the_perfect_film": "In4", "atoms_within_4_Å_of_the_defect_or_described_below,_by_their_numbers_in_this_cell,_xyz_in_Å": "the vacant site: -0.87 0.60 -0.19; H 167: 0.00 0.00 0.00; H 168: -1.87 0.75 -1.17; In 2: -2.74 2.04 -0.23; In 10: -0.11 0.27 -1.92; In 32: -0.93 -0.66 1.66; In 21: 1.04 1.81 0.51; O 119: 0.68 0.70 2.26; O 122: -2.51 0.83 1.74; O 151: -0.90 2.96 0.86; O 110: -3.28 2.74 -2.17; O 97: 1.03 -2.54 -0.35; O 94: 0.98 2.14 -1.56; O 105: -1.70 -2.20 0.46; O 83: 2.83 0.48 -0.12; O 166: -0.83 -1.62 -2.47; Ga 38: -0.72 -2.74 -1.03; O 138: -0.48 0.74 -3.89; O 107: 1.85 -0.46 -2.49; O 153: -4.76 1.02 0.16; O 114: -3.52 -0.59 -3.66; In 11: -4.18 1.37 -3.45; In 17: 2.92 -1.61 -1.10; Zn 55: 2.74 1.25 -1.96; Zn 53: 1.77 -2.86 1.40; In 12: -1.59 -0.98 -4.38; In 29: -1.49 2.39 2.97; Ga 40: 2.19 -0.02 3.21; Ga 44: -0.91 2.40 -4.57; O 147: -3.91 3.64 0.50; Ga 46: -4.37 0.31 1.81; O 89: -0.84 -1.44 3.56; O 98: -5.01 -1.66 -1.04", "atoms": [{"line": "O 1s of atom 110", "is": "the most changed O within 4 Å", "neighbours_(and_how_many_O_each_metal_has)": "Zn at 1.94 Å (4 O), In at 2.08 Å (5 O), In at 2.13 Å (5 O)", "from_the_defect_Å": 2.63, "in_the_perfect_film": "Zn at 1.92 Å (4 O), In at 2.10 Å (6 O), In at 2.11 Å (5 O)", "moved_from_there_Å": 0.59, "initial-state_shift_in_r²SCAN_eV": -0.48, "of_which_the_change_from_the_perfect_film_eV": -0.6, "shift_with_the_hole_eV": {"r²SCAN": -0.64, "LAK": -0.63, "HSE06": -0.66}}, {"line": "In 3d of atom 10", "is": "the nearest metal to an H on metal", "neighbours": "O at 2.06, 2.09, 2.17 and 2.20 Å; H at 1.94 and 1.97 Å; nearest metal Zn at 3.02 Å", "from_the_defect_Å": 1.92, "in_the_perfect_film": "O at 2.02, 2.08, 2.08, 2.14 and 2.21 Å; nearest metal Zn at 2.97 Å", "moved_from_there_Å": 0.18, "initial-state_shift_in_r²SCAN_eV": 0.11, "of_which_the_change_from_the_perfect_film_eV": 0.31, "shift_with_the_hole_eV": {"r²SCAN": -0.08, "LAK": -0.1, "HSE06": -0.07}}, {"line": "In 3d of atom 2", "is": "the nearest metal to an H on metal", "neighbours": "O at 2.11, 2.13, 2.30, 2.32 and 2.33 Å; H at 1.82 Å; nearest metal Zn at 3.03 Å", "from_the_defect_Å": 1.82, "in_the_perfect_film": "O at 2.10, 2.13, 2.20, 2.24, 2.30 and 2.31 Å; nearest metal Ga at 3.06 Å", "moved_from_there_Å": 0.29, "initial-state_shift_in_r²SCAN_eV": 0.39, "of_which_the_change_from_the_perfect_film_eV": 0.05, "shift_with_the_hole_eV": {"r²SCAN": 0.22, "LAK": 0.25, "HSE06": 0.22}}], "other_atoms_within_4_Å": {"columns": "the atom (and its neighbours), its distance from the defect in Å, its initial-state shift in r²SCAN, and the change in that from the perfect film, in eV", "rows": ["In 32 (4 O and 1 H, was 5 O) 2.02 0.70 0.29", "In 21 (5 O and 1 H, was 6 O) 2.15 0.34 0.12", "O 119 (In2Ga) 2.46 0.42 -0.04", "O 122 (In3Ga) 2.54 0.78 0.17", "O 151 (In4) 2.57 0.68 0.10", "O 97 (InGaZn) 2.76 -0.28 -0.13", "O 94 (In2Zn2) 2.77 0.39 0.07", "O 105 (In2Ga) 2.81 0.25 0.16", "O 83 (In3Zn) 2.88 -0.11 -0.13", "O 166 (In2Ga) 2.90 -0.29 0.07", "Ga 38 (4 O) 3.01 -0.07 0.00", "O 138 (In2Ga) 3.06 -0.13 0.25", "O 107 (In2Zn2) 3.14 0.10 -0.12", "O 153 (In2GaZn) 3.20 0.30 0.24", "O 114 (In3) 3.27 0.08 0.15", "In 11 (5 O) 3.30 0.01 -0.19", "In 17 (6 O) 3.51 0.04 -0.05", "Zn 55 (4 O) 3.59 0.11 -0.15", "Zn 53 (4 O) 3.64 0.10 0.04", "In 12 (5 O, was 6 O) 3.65 -0.04 0.32", "In 29 (5 O) 3.68 0.28 0.03", "Ga 40 (4 O) 3.89 -0.05 -0.04", "Ga 44 (4 O) 3.89 -0.28 -0.36", "O 147 (InGaZn2) 3.91 -0.07 0.10", "Ga 46 (4 O) 3.91 0.30 0.05", "O 89 (InZn2) 3.93 0.02 -0.02", "O 98 (In3) 3.95 -0.37 -0.01"]}, "initial-state_shifts_in_r²SCAN_of_the_cell's_95_O": {"mean_change_from_the_perfect_film_of_the_16_within_4_Å_eV": 0.02, "greatest_eV": {"here": 0.85, "at_the_same_sites_in_the_perfect_film": 0.76}, "number_over_+0.8_eV": {"here": 1, "at_the_same_sites_in_the_perfect_film": 0}}, "mean_seconds_for_one_hole_on_16_vCPUs,_with_the_last_two_starting_from_r²SCAN's_orbitals": {"the start in PBEsol": 210, "r²SCAN": 365, "LAK": 452, "HSE06": 2623}, "run_times": ["r²SCAN ground state, with core levels and field gradients, in VASP, 2 runs (168 to 169 atoms): 627 to 643 s each on 16 vCPUs (AMD EPYC).", "single points with a core hole in r²SCAN, then LAK, then HSE06, in VASP, 3 runs (169 atoms): 3,275 to 4,148 s each on 16 vCPUs (AMD EPYC, Intel Xeon).", "LAK ground state, with core levels and field gradients, in VASP (169 atoms): 810 s on 16 vCPUs (AMD EPYC).", "HSE06 ground state, with core levels and field gradients, in VASP (169 atoms): 3,862 s on 16 vCPUs (AMD EPYC)."]}